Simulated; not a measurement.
{"reaction": "[Ni(H₂O)₆]²⁺ + H₂NSO₃⁻ ⇌ [Ni(H₂NSO₃)(H₂O)₅]⁺ + H₂O", "what": "Binding of H₂NSO₃⁻, to give Ni(II) with 1 × sulfamate, at a net charge of +1", "ligand": {"name": "sulfamate", "as_a_neutral_molecule": "H₃NSO₃", "SMILES_without_its_movable_protons,_and_with_its_donors_numbered": "[O-:1]S([NH2:4])(=[O:2])=[O:3]"}, "about": "An equilibrium in water at 25 °C and infinite dilution, of the sort that decides what wet etches, cleans and polishes dissolve and keep in solution. A complex here has one central atom, and is given in its lowest form found, with whatever number of bound waters that has. Ions and ligands are crossed to fill series, so many of these species would really precipitate, polymerise or react further, or form too slowly to be seen, and none of that is considered.", "series": ["Binding of H₂NSO₃⁻, to give M(II) with 1 × sulfamate, at a net charge of +1", "Binding of L, with a charge of −1, to give Ni(II) with 1 × L, at a net charge of +1", "Binding of H₂NSO₃⁻, to give Ni(II) with n × sulfamate, at a net charge of +2 − n"], "method": {"solvent": "There are two models of the water, both inside a continuum. The fuller one gives each solute 12 explicit outer waters, beyond any that are bound to its centre. The other has no outer waters. The continuum has no hydrogen bonds, and hydrates small or highly charged ions too weakly, so without outer waters a reaction that neutralises charge is often too favourable by many powers of ten.", "structures": "The learned potential OrbMol-v2, with a cheap continuum and corrections from DFT, searched the number of bound waters, the donors, the protons' places, the shape and the conformation. The lowest forms were then relaxed in B3LYP-D4 by PySCF, in C-PCM water with SMD's radii, with def2-SVP on H to F, def2-TZVP on heavier atoms (less the main groups' f functions), and diffuse functions on N, chalcogens and halogens. They were ranked by their free energy in ωB97M-V, the main method, less 8 kJ/mol for each bound water, which is our estimate of its gain from outer waters. The lowest was given outer waters, as were any close second and any likely form with one or two more bound waters, which may last only among outer ones. The lowest of those was then taken, by that method and the potential's vibrations, or by DFT's own where those were in doubt. It's used in every method. The model with no outer waters uses the form from which that cluster was begun, which needn't be its own lowest. Except under its clusters, a species is described below as it is with no outer waters.", "outer_waters": "The learned potential searched about 250 arrangements of the outer waters on that form, and B3LYP-D4 relaxed the whole of the likeliest cluster in which the solute keeps its protons and ligands. Its vibrations are from one-sided differences of DFT's forces, less the potential's estimate of their anharmonic error. A solute X has the chemical potential of X(H₂O)₁₂, less that of (H₂O)₁₂ at a twelfth of the liquid's concentration. One minimum so stands for the liquid's many arrangements. Bound waters may come off as it relaxes, which leaves more than 12 outer ones, and those further ones are subtracted at water's own chemical potential. The solute's conformation isn't searched again among the waters, so it may keep an inner hydrogen bond that they would really open. A free ligand, or an ion with only water's ligands, usually has the mean of two or three independent searches. Any CCSD(T) value with outer waters is ωB97M-V's, plus what CCSD(T) changes in the reaction without them, in which each proton is for this counted as H₃O⁺ less H₂O. There is none if a species has another form among the waters.", "free_energies": "All methods share the terms for nuclear motion: a rigid rotor with B3LYP-D4's unscaled harmonic vibrations, from differences of its forces, with Grimme's free-rotor entropy for modes under about 100 cm⁻¹. Small imaginary wavenumbers, which waters' nearly free turns often give, count as real. The terms include the spin's multiplicity and the symmetry number, which for a complex and its clusters is that of its donors on the nearest ideal polyhedron, halved if it's chiral and its ligand isn't. A linear complex has the whole molecule's, if that is larger. Other forms, conformers and orbital degeneracy aren't counted. Solutes are at 1 mol/L, and water is the pure liquid.", "energies": "Final energies are single points by PySCF, in the def2-TZVPD basis with density fitting, in SMD's continuum of water at 25 °C, with SMD18's radii for Br and I and at least 2 Å for each metal. Elements past Kr have def2's scalar-relativistic core potentials, and there is no other relativity, no spin–orbit coupling and no counterpoise correction. The second continuum is C-PCM, with 1.2 times the van der Waals radii (1.32 Å for H, and at least 2.4 Å for metals) and no surface tensions. The values in a vacuum are on the same structures. There most ions with two or more negative charges don't bind their last electrons, which only the basis holds in. Open shells are unrestricted. Several fillings of the centre's open shell were tried where its levels lie close. ", "water": "With outer waters, a water molecule's chemical potential is the step from (H₂O)₁₂ to (H₂O)₁₃, by the means of about 16 searches of each. Without them, it's that of one molecule in the continuum, at 55.34 mol/L.", "properties": "Charges, spins and Wiberg's bond orders are of ωB97M-V's orbitals in SMD, in intrinsic atomic orbitals that are built on the free atoms' Hartree–Fock orbitals. The frontier levels are that calculation's too, where the lowest empty one is often a diffuse state, and the dipole is about the centre of mass.", "tests": "Of 464 species that were searched again with twice the starts, 13 came out over 14 kJ/mol lower with outer waters, which is 2.5 powers of ten in a constant, and 13 as much higher. The largest fall was 25 kJ/mol. Of 925 searches of outer waters on ions that had several, 1 ended over 25 kJ/mol above their middle one, or the lower of two. Such a stray is left out, but wouldn't be noticed in a complex with a ligand, which nearly always has only one. In 189 reactions with no outer waters, ωB97M-V/def2-QZVPPD was 2.9 kJ/mol from the main method on average (4.2% of their free energies' mean size). In 189 reactions with no outer waters, ωB97M-V by Psi4 was 0.9 kJ/mol from the main method on average (1.3% of their free energies' mean size).", "runs": "The runs below include those on rival forms, whose warnings needn't apply to the forms that are used."}, "doubts": ["Some of these results are doubtful; see the notes after them."], "results": [{"model": "with 12 outer waters", "equation": "[Ni(H₂O)₆]²⁺ + H₂NSO₃⁻ ⇌ [Ni(H₂NSO₃)(H₂O)₅]⁺ + H₂O", "known_error": "Against 553 binding constants that were measured, or follow from measured constants, ωB97M-V's values with 12 outer waters were 2.5 powers of ten off on average (50% of their mean size), with a mean error of +1.8. The other methods' average misses were: PBE0-D3(BJ) 3.3, r²SCAN-D4 2.9, CCSD(T) 2.5 (on 131). Between like-charged cases that differ only in the ion or the ligand, the 2741 changes were off by 67% of their measured mean size, and 92% of the 1754 of a power of ten or more had the right sign. Within one oxidation state, the 2708 changes were off by 67% of their measured mean size, and 92% of the 1736 of a power of ten or more had the right sign. The check of ωB97M-V, whose marks were 2 powers of ten, 50% and 85%, was missed. For the 270 with a ligand that we class, like this one, as binding by one donor, the mean error was +0.3, with a standard deviation of 1.9. For the 137 with this case's charges, the mean error was +1.3, with a standard deviation of 2.0. For the 43 with this ion, the mean error was +3.4, with a standard deviation of 2.5. Too few have this ligand to give an error for those.", "scatter": "Independent searches of one solute's outer waters scatter by about 6 kJ/mol, which here is a standard deviation of about 1.3 in the value.", "log₁₀ K of binding": {"ωB97M-V": 2.6, "PBE0-D3(BJ)": 3.7, "r²SCAN-D4": 3.2}, "agreement": "The 3 methods agree in sign, and span 1.1, or 42% of ωB97M-V's value. They share the structures and the model of the water, whose errors aren't in that spread."}, {"model": "with no outer waters", "equation": "[Ni(H₂O)₆]²⁺ + H₂NSO₃⁻ ⇌ [Ni(H₂NSO₃)(H₂O)₅]⁺ + H₂O", "known_error": "Against 553 binding constants that were measured, or follow from measured constants, ωB97M-V's values with no outer waters were 9.3 powers of ten off on average (185% of their mean size), with a mean error of +9.3. The other methods' average misses were: PBE0-D3(BJ) 10.0, r²SCAN-D4 10.1, LC-ωPBE-D3(BJ) 10.4, CCSD(T) 9.1 (on 188). Between like-charged cases that differ only in the ion or the ligand, the 2741 changes were off by 121% of their measured mean size, and 93% of the 1754 of a power of ten or more had the right sign. Within one oxidation state, the 2708 changes were off by 120% of their measured mean size, and 93% of the 1736 of a power of ten or more had the right sign. The check of ωB97M-V, whose marks were 2 powers of ten, 50% and 85%, was missed. For the 270 with a ligand that we class, like this one, as binding by one donor, the mean error was +6.9, with a standard deviation of 5.1. For the 137 with this case's charges, the mean error was +7.7, with a standard deviation of 4.2. For the 43 with this ion, the mean error was +9.3, with a standard deviation of 5.4. Too few have this ligand to give an error for those.", "log₁₀ K of binding": {"ωB97M-V": 3.7, "PBE0-D3(BJ)": 5.0, "r²SCAN-D4": 4.9, "LC-ωPBE-D3(BJ)": 4.7}, "agreement": "The 4 methods agree in sign, and span 1.3, or 35% of ωB97M-V's value. They share the structures and the model of the water, whose errors aren't in that spread.", "in_another_continuum": {"ωB97M-V in C-PCM": 6.7}}], "free_energy's_parts_kJ_per_mol": {"ωB97M-V energy in a vacuum": -761.4, "ωB97M-V SMD solvation": 714.6, "B3LYP-D4 nuclear motion, with spin and symmetry": 25.9, "total with no outer waters": -20.8, "ωB97M-V change to the model with outer waters": 6.0, "total with 12 outer waters": -14.9}, "species": [{"species": "[Ni(H₂O)₆]²⁺", "spin": "triplet", "spins_tried": ["triplet"], "ωB97M-V_⟨S²⟩": 2.003, "coordination_number": 6, "shape": "octahedral", "bonds_to_the_centre": [{"donor": "H₂O", "B3LYP-D4_lengths_Å": [2.083, 2.084, 2.085, 2.086, 2.086, 2.088], "ωB97M-V_bond_orders": [0.17, 0.17, 0.17, 0.17, 0.17, 0.16]}], "ωB97M-V_charges_e": {"Ni": 1.42, "H₂O, on average": 0.1}, "ωB97M-V_spin_on_the_centre": 1.78, "most_positive_proton": {"on": "O", "ωB97M-V_charge_e": 0.436, "B3LYP-D4_bond_length_Å": 0.972}, "ωB97M-V_levels_eV": {"highest filled": -11.33, "lowest empty": 0.349}, "ωB97M-V_dipole_D": 3.65, "ωB97M-V_SMD_solvation_energy_kJ_per_mol": -916.6, "B3LYP-D4_zero_point_energy_kJ_per_mol": 390.5, "B3LYP-D4_symmetric_stretch_of_the_bonds_to_the_centre_cm⁻¹": 361, "symmetry_number": 24, "searched": {"relaxations by the learned potential": 264, "constitutions ranked by DFT": 7, "forms that DFT began to relax": 5}, "its_clusters_with_outer_waters": [{"hydrogen_bonds_given_to_the_outer_waters": 12, "hydrogen_bonds_taken_from_them": 6, "ωB97M-V_charge_on_them_e": 0.51, "B3LYP-D4_bonds_to_the_centre_Å": {"H₂O": [2.1, 2.103, 2.104, 2.112, 2.113, 2.114]}, "ωB97M-V_chemical_potential_less_that_with_no_outer_waters_kJ_per_mol": -19.2}, {"hydrogen_bonds_given_to_the_outer_waters": 12, "hydrogen_bonds_taken_from_them": 5, "ωB97M-V_charge_on_them_e": 0.55, "B3LYP-D4_bonds_to_the_centre_Å": {"H₂O": [2.098, 2.099, 2.101, 2.102, 2.119, 2.124]}, "ωB97M-V_chemical_potential_less_that_with_no_outer_waters_kJ_per_mol": -19.9}, {"hydrogen_bonds_given_to_the_outer_waters": 12, "hydrogen_bonds_taken_from_them": 5, "ωB97M-V_charge_on_them_e": 0.56, "B3LYP-D4_bonds_to_the_centre_Å": {"H₂O": [2.079, 2.094, 2.108, 2.108, 2.121, 2.14]}, "ωB97M-V_chemical_potential_less_that_with_no_outer_waters_kJ_per_mol": -19.3}]}, {"species": "H₂NSO₃⁻", "spin": "singlet", "most_positive_proton": {"on": "N", "ωB97M-V_charge_e": 0.327, "B3LYP-D4_bond_length_Å": 1.023}, "ωB97M-V_most_negative_donor's_charge_e": -1.08, "ωB97M-V_levels_eV": {"highest filled": -9.889, "lowest empty": 1.047}, "ωB97M-V_dipole_D": 5.49, "ωB97M-V_SMD_solvation_energy_kJ_per_mol": -295.9, "B3LYP-D4_zero_point_energy_kJ_per_mol": 103.3, "symmetry_number": 1, "searched": {"relaxations by the learned potential": 176, "constitutions ranked by DFT": 1, "forms that DFT began to relax": 1}, "its_clusters_with_outer_waters": [{"hydrogen_bonds_given_to_the_outer_waters": 2, "hydrogen_bonds_taken_from_them": 6, "ωB97M-V_charge_on_them_e": -0.24, "ωB97M-V_chemical_potential_less_that_with_no_outer_waters_kJ_per_mol": 7.6}, {"hydrogen_bonds_given_to_the_outer_waters": 2, "hydrogen_bonds_taken_from_them": 6, "ωB97M-V_charge_on_them_e": -0.25, "ωB97M-V_chemical_potential_less_that_with_no_outer_waters_kJ_per_mol": 9.0}, {"hydrogen_bonds_given_to_the_outer_waters": 2, "hydrogen_bonds_taken_from_them": 7, "ωB97M-V_charge_on_them_e": -0.27, "ωB97M-V_chemical_potential_less_that_with_no_outer_waters_kJ_per_mol": 6.2}]}, {"species": "[Ni(H₂NSO₃)(H₂O)₅]⁺", "spin": "triplet", "spins_tried": ["triplet"], "ωB97M-V_⟨S²⟩": 2.003, "coordination_number": 6, "shape": "octahedral", "opposite_each_other": ["H₂O and H₂O", "H₂O and H₂O", "H₂O and amide N of H₂NSO₃"], "bonds_to_the_centre": [{"donor": "amide N of H₂NSO₃", "B3LYP-D4_lengths_Å": [2.145], "ωB97M-V_bond_orders": [0.19]}, {"donor": "H₂O", "B3LYP-D4_lengths_Å": [2.082, 2.082, 2.096, 2.096, 2.098], "ωB97M-V_bond_orders": [0.17, 0.17, 0.16, 0.16, 0.16]}], "ωB97M-V_charges_e": {"Ni": 1.39, "H₂NSO₃": -0.76, "H₂O, on average": 0.07}, "ωB97M-V_spin_on_the_centre": 1.77, "most_positive_proton": {"on": "O", "ωB97M-V_charge_e": 0.435, "B3LYP-D4_bond_length_Å": 0.971}, "ωB97M-V_levels_eV": {"highest filled": -10.586, "lowest empty": 0.442}, "ωB97M-V_dipole_D": 25.27, "ωB97M-V_SMD_solvation_energy_kJ_per_mol": -467.0, "B3LYP-D4_zero_point_energy_kJ_per_mol": 439.3, "symmetry_number": 4, "searched": {"relaxations by the learned potential": 220, "constitutions ranked by DFT": 19, "forms that DFT began to relax": 9}, "other_forms": [{"form": "[Ni(H₂NSO₃)(H₂O)₄]⁺", "spin": "triplet", "shape": "octahedral", "donors": {"amide N of H₂NSO₃": 1, "sulfuryl O of H₂NSO₃": 1, "H₂O": 4}, "free_energy_above_it_with_no_outer_waters_kJ_per_mol": {"ωB97M-V": 15.2, "PBE0-D3(BJ)": 19.9, "r²SCAN-D4": 17.9, "LC-ωPBE-D3(BJ)": 15.6}}], "B3LYP-D4_harmonic_wavenumbers_cm⁻¹": "142i 29 52 63 97 98 122 137 139 143 152 165 175 198 203 231 275 302 333 339 349 355 362 368 429 438 444 470 520 545 564 573 575 588 599 606 618 734 807 838 1031 1056 1114 1204 1217 1549 1576 1579 1588 1595 1596 3440 3454 3469 3516 3743 3745 3746 3794 3795 3818 3819 3821", "B3LYP-D4_atoms_Å": "Ni 0.000 0.000 0.000; O 0.390 4.546 0.298; S 0.085 3.239 0.849; N 0.332 2.082 -0.394; O 1.011 2.806 1.893; O -1.323 3.056 1.194; H 1.300 2.162 -0.725; H -0.274 2.324 -1.187; O 1.063 0.089 1.787; O -0.970 -0.128 -1.854; O -1.843 0.396 0.885; O -0.339 -2.031 0.399; O 1.803 -0.410 -0.988; H 1.132 1.034 2.058; H 0.617 -0.366 2.519; H -1.925 -0.289 -1.773; H -0.639 -0.830 -2.438; H -1.869 1.349 1.134; H -1.989 -0.100 1.706; H 0.456 -2.583 0.312; H -0.995 -2.436 -0.193; H 1.742 -1.078 -1.690; H 2.496 -0.729 -0.387", "its_clusters_with_outer_waters": [{"hydrogen_bonds_given_to_the_outer_waters": 10, "hydrogen_bonds_taken_from_them": 4, "ωB97M-V_charge_on_them_e": 0.43, "B3LYP-D4_bonds_to_the_centre_Å": {"amide N of H₂NSO₃": [2.169], "H₂O": [2.07, 2.087, 2.104, 2.112, 2.126]}, "ωB97M-V_chemical_potential_less_that_with_no_outer_waters_kJ_per_mol": -14.9}], "the_first_cluster's_B3LYP-D4_atoms_Å": "Ni 0.000 0.000 0.000; O -0.414 4.574 0.037; S -0.473 3.265 0.665; N -0.089 2.105 -0.515; O 0.546 3.083 1.707; O -1.813 2.873 1.100; H 0.825 2.353 -0.925; H -0.797 2.222 -1.266; O 0.775 0.407 1.876; O -0.694 -0.533 -1.938; O -1.976 0.139 0.711; O 0.144 -2.046 0.382; O 1.951 -0.147 -0.795; H 0.691 1.356 2.102; H 0.462 -0.124 2.643; H -1.573 -0.975 -1.851; H -0.062 -1.200 -2.299; H -2.132 1.080 0.945; H -2.110 -0.395 1.548; H 0.814 -2.270 1.068; H -0.677 -2.552 0.580; H 1.984 -0.866 -1.471; H 2.631 -0.344 -0.104; O -0.712 1.035 -4.200; H -0.757 0.445 -3.408; H -1.307 0.631 -4.851; O 2.725 2.355 -1.539; H 2.570 1.384 -1.486; H 3.180 2.517 -2.379; O 3.738 -0.281 1.256; H 4.672 -0.432 1.044; H 3.637 0.703 1.348; O -3.128 -1.465 -1.158; H -3.985 -1.294 -1.577; H -2.995 -0.757 -0.485; O 3.364 2.450 1.177; H 3.296 2.525 0.199; H 2.472 2.703 1.479; O 0.230 -1.420 3.847; H 0.478 -1.250 4.768; H 0.987 -1.903 3.437; O 1.864 0.119 -4.768; H 0.965 0.516 -4.680; H 1.946 -0.120 -5.704; O -2.083 2.811 -2.544; H -2.954 2.418 -2.379; H -1.689 2.258 -3.255; O 2.181 -2.382 2.215; H 2.722 -3.184 2.267; H 2.791 -1.653 1.951; O -2.332 -1.477 2.796; H -1.450 -1.532 3.227; H -2.383 -2.270 2.221; O 1.513 -1.801 -2.888; H 1.769 -2.706 -3.121; H 1.717 -1.226 -3.670; O -2.282 -3.310 0.702; H -2.733 -2.838 -0.036; H -2.406 -4.258 0.541"}], "notes_on_the_results": {"doubts": ["[Ni(H₂NSO₃)(H₂O)₅]⁺: It has an imaginary wavenumber of 142i cm⁻¹, which was counted as real, so it may not be a minimum."]}, "run_times": ["a search by a learned potential (OrbMol-v2, with a cheap continuum), with single points by B3LYP-D4 in C-PCM water in PySCF, 3 runs (3 to 19 atoms): 18 to 114 s each on 8 vCPUs (AMD EPYC, Intel Xeon).", "relaxation of the likeliest forms by B3LYP-D4 in C-PCM water, in PySCF (19 atoms): 481 s on 8 vCPUs (AMD EPYC).", "a search by a learned potential (OrbMol-v2, with a cheap continuum), with single points and forces by B3LYP-D4 in C-PCM water in PySCF (19 atoms): 189 s on 8 vCPUs (AMD EPYC).", "relaxation of the likeliest forms by B3LYP-D4 in C-PCM water, in PySCF, 2 runs (3 to 7 atoms): 17 to 68 s each on 4 vCPUs (AMD EPYC).", "vibrations by B3LYP-D4 in C-PCM water, in PySCF, 2 runs (3 to 7 atoms): 5 to 59 s each on 4 vCPUs (AMD EPYC).", "def2-TZVPD single points in PySCF, in four functionals in SMD water, and in ωB97M-V also in C-PCM and a vacuum, 8 runs (3 to 23 atoms): 11 to 1,401 s each on 4 vCPUs (AMD EPYC).", "vibrations by B3LYP-D4 in C-PCM water, in PySCF, 3 runs (19 to 23 atoms): 258 to 1,093 s each on 16 vCPUs (AMD EPYC).", "a search of outer waters by a learned potential (OrbMol-v2, with a cheap continuum), 7 runs (43 to 59 atoms): 357 to 1,787 s each on 32 vCPUs (AMD EPYC, Intel Xeon).", "relaxation with outer waters by B3LYP-D4 in C-PCM water, in PySCF, 6 runs (43 to 55 atoms): 400 to 1,260 s each on 16 vCPUs (AMD EPYC, Intel Xeon).", "vibrations with outer waters by B3LYP-D4 in C-PCM water, in PySCF, 17 runs (43 to 59 atoms): 1,380 to 2,728 s each on 32 vCPUs (AMD EPYC, Intel Xeon).", "def2-TZVPD single points in PySCF, in three functionals in SMD water, 6 runs (43 to 55 atoms): 456 to 1,486 s each on 16 vCPUs (AMD EPYC, Intel Xeon).", "a search by a learned potential (OrbMol-v2, with a cheap continuum), with single points and forces by B3LYP-D4 in C-PCM water in PySCF (23 atoms): 529 s on 16 vCPUs (AMD EPYC).", "relaxation of the likeliest forms by B3LYP-D4 in C-PCM water, in PySCF, 2 runs (23 atoms): 180 to 1,194 s each on 16 vCPUs (AMD EPYC).", "relaxation with outer waters by B3LYP-D4 in C-PCM water, in PySCF (59 atoms): 1,496 s on 32 vCPUs (Intel Xeon).", "def2-TZVPD single points in PySCF, in three functionals in SMD water (59 atoms): 1,673 s on 32 vCPUs (Intel Xeon)."]}